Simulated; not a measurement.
{"formula": "Ca4Y3S8", "space_group": "C2/m", "property": "relaxed structure and formation energy", "method": {"name": "r²SCAN", "program": "dft", "known_error": "On compounds other than oxides and halides in our tests, it missed measured formation enthalpies by 0.06 eV per atom and volumes by 1.6% on average. Its competing phases and elements may have used any of our builds. Put on one zero, their energies agreed within 0.13 meV per atom in nine of ten, but about one magnetic run in fifty ended in another state."}, "notes": ["A learned potential took the relaxation's first steps, and DFT finished it. No distortion of lower symmetry was looked for, except any that an order of spins or orbitals brings, so the crystal may be unstable against one.", "The hull is built from a list of measured and predicted phases of these elements, in the same method. Most of those were relaxed by a learned potential and then loosely by DFT, which in a few left the potential's cell as it was.", "In our tests the cohesive energies of 22 transition metals missed by 0.4 eV per atom on average, and a compound carries its elements' errors in proportion.", "The states at the Fermi level are averaged over about 0.1 eV.", "A label such as Ca1 counts that element's sites, in the structure's order.", "The formation energy is relative to fcc Ca, hcp Y (ferromagnetic in r²SCAN, unlike the real metal; the moments lower that metal by about 40 meV per Y atom) and orthorhombic S₈.", "Our list of phases has no other structure of this formula, so none was compared."], "structure": {"cell": {"a": 11.134, "b": 11.19, "c": 7.902, "beta": 134.59}, "sites": [["Ca", "2a", 0, 0, 0], ["Ca", "2d", 0, 0.5, 0.5], ["Ca", "4e", 0.25, 0.25, 0], ["Y", "2b", 0, 0.5, 0], ["Y", "4f", 0.25, 0.25, 0.5], ["S", "4g", 0, 0.2519, 0], ["S", "4h", 0, 0.2514, 0.5], ["S", "4i", 0.2526, 0, 0.506], ["S", "4i", 0.259, 0, 0.0079]], "relaxed_in": "r²SCAN", "before_relaxation": {"source": "a calculated one from the Alexandria database", "space_group": "C2/m", "cell": {"a": 11.167, "b": 11.222, "c": 7.925, "beta": 134.58}, "sites": [["Ca", "2a", 0, 0, 0], ["Ca", "2d", 0, 0.5, 0.5], ["Ca", "4e", 0.25, 0.25, 0], ["Y", "2b", 0, 0.5, 0], ["Y", "4f", 0.25, 0.25, 0.5], ["S", "4g", 0, 0.2519, 0], ["S", "4h", 0, 0.2511, 0.5], ["S", "4i", 0.2523, 0, 0.5061], ["S", "4i", 0.2588, 0, 0.0073]]}}, "values": {"formation_energy_eV_per_atom": -2.376, "energy_above_hull_meV_per_atom": 51, "cohesive_energy_eV_per_atom": 5.33, "band_gap_eV": 0.0, "states_at_fermi_level_per_eV_per_atom": 0.16, "unenhanced_sommerfeld_coefficient_mJ_per_K2_per_mol_of_atoms": 0.39, "density_g_per_cm3": 3.24, "volume_Å3_per_atom": 23.37, "magnetic_order": "none", "dimensions_of_bonding": 3, "is_polar": false, "nearest_neighbours_Å": {"Y–S": 2.73, "Ca–S": 2.77}, "neighbours": {"Ca1": "6 S (2 at 2.82, 2 at 2.84 and 2 at 2.85 Å) [CaS₆ octahedron]", "Ca2 and Ca3": "6 S at 2.77 to 2.81 Å [CaS₆ octahedron]", "Y1": "6 S (2 at 2.73 and 4 at 2.78 Å) [YS₆ octahedron]", "Y2": "6 S (2 at 2.78, 2 at 2.80 and 2 at 2.81 Å) [YS₆ octahedron]", "S1": "3 Y (1 at 2.78 and 2 at 2.81 Å) and 3 Ca (2 at 2.78 and 1 at 2.82 Å)", "S2": "3 Ca (1 at 2.78 and 2 at 2.81 Å) and 2 Y at 2.78 Å", "S3": "3 Y (1 at 2.78 and 2 at 2.80 Å) and 2 Ca at 2.79 and 2.85 Å", "S4": "1 Y at 2.73 Å and 4 Ca (1 at 2.77, 2 at 2.80 and 1 at 2.84 Å)"}, "shortest_distances_of_other_pairs_Å": {"Ca–Ca": 3.95, "Ca–Y": 3.95, "Y–Y": 3.97}, "lowest_mixture_of_other_formulas": [{"formula": "CaS", "space_group": "Fm-3m", "share_of_atoms": 0.533, "formation_energy_eV_per_atom": -2.461, "structure_is_from": "the Materials Project"}, {"formula": "Y3S4", "space_group": "C2/m", "share_of_atoms": 0.467, "formation_energy_eV_per_atom": -2.388, "structure_is_by_analogy": true}], "energy_above_that_mixture_meV_per_atom": 51}, "notes_on_the_results": {"notes": ["Through its 6 S, Ca1 shares edges with 6 Ca and 4 Y, and corners with 6 Y. Through its 6 S, Ca2 shares edges with 6 Ca and 6 Y. Through its 6 S, Ca3 shares edges with 4 Ca and 6 Y, and corners with 6 Ca (Ca–S–Ca 177 to 179°). Through its 6 S, Y1 shares edges with 6 Ca and 4 Y, and corners with 6 Ca. Through its 6 S, Y2 shares edges with 8 Ca and 2 Y, and corners with 6 Y (Y–S–Y 179°).", "No lower state came from starting with parallel spins. The first, coarse run had moments, which died in the relaxation."]}, "run_times": {"relaxation_and_ground_state": ["The learned potential PET-MAD, first guess at the structure, which DFT may not use (15 atoms): 14 s on 4 vCPUs (AMD EPYC).", "r²SCAN single point (15 atoms, 3×3×3 k-mesh, spin-polarised): 16 s on 4 vCPUs (Intel Xeon).", "r²SCAN single point, 4 runs (15 atoms): from 8 s (5×5×5 k-mesh, light settings) to 17 s (5×5×5 k-mesh, spin-polarised, light settings) on 16 vCPUs (AMD EPYC), summing to 49 s.", "r²SCAN relaxation, 2 runs (15 atoms, 5×5×5 k-mesh, spin-polarised, 4 steps): 23 to 26 s each on 16 vCPUs (AMD EPYC).", "r²SCAN single point with band energies (15 atoms, 5×5×5 k-mesh, bands at 168 k-points): 22 s on 16 vCPUs (AMD EPYC).", "Together these used 34 vCPU-minutes."]}}